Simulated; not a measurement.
{"material": "amorphous Nd₀.₇Dy₀.₃O₁.₅ on InAs", "family": "amorphous insulators on silicon, germanium and other cubic channels", "design": {"channel": "InAs", "host": "Nd", "guest": "Dy", "share": 0.3, "nitrogen": 0}, "what": "one periodic stack of amorphous Nd₀.₇Dy₀.₃O₁.₅ and InAs(001), with two interfaces", "formula": "Dy17In48Nd39As40O96", "method": "A stack is periodic, with two abrupt interfaces on InAs(001), and has no native oxide, interlayer, hydrogen or fixed charge. Both of the channel's faces end in In. The insulator has just enough extra anions to take the electrons of the faces' cut bonds. The insulator was melted and quenched between the faces by the learned potential PET-MAD, with every mass set to 25 u, under restraints that keep the channel whole, its back bonds free of anions, the anions apart and the film unpolarised. Then r²SCAN relaxed it for up to about eight steps at one k-point, with the channel's inner planes held, and lined up the two sides by the potentials at their atoms. The insulator's edges are medians over 6 cells of the glass alone, which PET-MAD quenched and r²SCAN relaxed. They are from PBE0 with 1/ε∞ of exact exchange, in one snapshot of PET-MAD's zero-point and 300 K vibrations. The channel's edges are HSE06's at r²SCAN's lattice, with the valence edge raised as spin–orbit coupling raises r²SCAN's. The code is our DFT code, but for the channel's lattice and spin–orbit shift and the glass's ε∞, which are VASP's.", "check_against_measurements": {"summary": "This method failed its check, against internal photoemission from one group on 12 channels and photoemission from seven groups on silicon. Between channels, a change in the insulator's conduction edge over the channel's valence edge was 0.68 eV off (root mean square), where 0.5 was allowed and predicting no change gives 0.70. A change of insulator was 0.69 eV off for electrons, against 0.64, and 0.87 for holes, against 0.92. Without silica, both were about twice as far off as predicting no change. Against internal photoemission, the conduction edges of insulators other than silica lay 0.5 eV too low on silicon, on average, and 0.5 eV too high on germanium. Barriers for holes were 0.7 eV too high on average, and Al₂O₃'s and HfO₂'s on silicon 0.9 to 2.3 eV too high. Nine of the alloy channels weren't compared, SiGe among them. The channel's gap, which the barrier for electrons subtracts, is unchecked, as are the density, the permittivity and the bonds.", "properties": {}}, "known_limit": "Where our DFT code holds a lanthanide's 4f shell in the core, it uses pslibrary's PAW files with an added f projector. That projector was set by agreement with VASP, so a repeat in VASP isn't wholly independent.", "caveats": ["The potential feels no long-range field, and it sets where the ions near the interface end up, and so the interface's dipole. Melting eight pairs again in r²SCAN moved their mean barriers by up to 0.7 eV, and the standard errors leave that out.", "A stack has a gap if r²SCAN gives it over 0.3 eV at its one k-point. The others are averaged in, and the mean is unsound if they are the majority.", "The learned potential treated Dy as Y. DFT has Dy with its 4f shell in the core, so the edges leave out any 4f levels.", "The learned potential treated Nd as La. DFT has Nd with its 4f shell in the core, so the edges leave out any 4f levels.", "By our own rule, a cell is partly crystallised if its cations' strongest Bragg peak is over half a perfect crystal's. Glassy ones have 0.15 to 0.4 of it, and some lie between.", "The hybrid's gaps of these glasses can miss those of real films by about 2 eV either way. Silica's is 9.9 eV against a measured 8.9 (Afanas'ev and Stesmans, 2000)."], "this_stack": {"electron_barrier_ev": 3.228, "hole_barrier_ev": 1.557, "r2scan_gap_at_one_k_point_ev": 1.231}, "mean_of_all_stacks": {"electron_barrier_ev": 3.007, "hole_barrier_ev": 1.781, "percent_with_a_gap": 100.0}, "partly_crystallised": false, "strongest_bragg_peak_of_the_cations": 0.324, "mean_atom_of_the_channel_faces": {"bonds_to_insulator_anions": 1.938, "bonds_to_insulator_cations": 0.0, "bonds_along_the_face": 0.0, "share_with_under_four_bonds": 0.062}, "largest_force_left_ev_angstrom": 0.522, "quench_ps": 14.1, "structure_from_learned_potential": {"lattice_angstrom": [[12.219, 0.0, 0.0], [0.0, 12.219, 0.0], [0.0, 0.0, 34.787]], "sites_fractional": [["In", 0.9792, 0.0253, 0.4396], ["In", 0.2574, 0.2926, 0.4449], ["In", 0.02, 0.5454, 0.4281], ["In", 0.2402, 0.7371, 0.4469], ["In", 0.5254, 0.0474, 0.4279], ["In", 0.7258, 0.2422, 0.4445], ["In", 0.4796, 0.4787, 0.4374], ["In", 0.781, 0.8169, 0.4386], ["As", 0.1277, 0.3849, 0.3946], ["As", 0.3613, 0.145, 0.3969], ["As", 0.1272, 0.8883, 0.4043], ["As", 0.3703, 0.6285, 0.3981], ["As", 0.6309, 0.3815, 0.3966], ["As", 0.8612, 0.1412, 0.3934], ["As", 0.6209, 0.8834, 0.3951], ["As", 0.8695, 0.6584, 0.393], ["In", 0.0017, 0.2538, 0.3511], ["In", 0.2498, 0.0019, 0.3532], ["In", 0.0123, 0.7655, 0.3512], ["In", 0.2546, 0.5045, 0.35], ["In", 0.5026, 0.2548, 0.3511], ["In", 0.7521, 0.0036, 0.3494], ["In", 0.4968, 0.7473, 0.3516], ["In", 0.7567, 0.5087, 0.3511], ["As", 0.125, 0.125, 0.3073], ["As", 0.375, 0.375, 0.3073], ["As", 0.125, 0.625, 0.3073], ["As", 0.375, 0.875, 0.3073], ["As", 0.625, 0.125, 0.3073], ["As", 0.875, 0.375, 0.3073], ["As", 0.625, 0.625, 0.3073], ["As", 0.875, 0.875, 0.3073], ["In", 0.0, 0.0, 0.2634], ["In", 0.25, 0.25, 0.2634], ["In", 0.0, 0.5, 0.2634], ["In", 0.25, 0.75, 0.2634], ["In", 0.5, 0.0, 0.2634], ["In", 0.75, 0.25, 0.2634], ["In", 0.5, 0.5, 0.2634], ["In", 0.75, 0.75, 0.2634], ["As", 0.125, 0.375, 0.2195], ["As", 0.375, 0.125, 0.2195], ["As", 0.125, 0.875, 0.2195], ["As", 0.375, 0.625, 0.2195], ["As", 0.625, 0.375, 0.2195], ["As", 0.875, 0.125, 0.2195], ["As", 0.625, 0.875, 0.2195], ["As", 0.875, 0.625, 0.2195], ["In", 0.0, 0.25, 0.1756], ["In", 0.25, 0.0, 0.1756], ["In", 0.0, 0.75, 0.1756], ["In", 0.25, 0.5, 0.1756], ["In", 0.5, 0.25, 0.1756], ["In", 0.75, 0.0, 0.1756], ["In", 0.5, 0.75, 0.1756], ["In", 0.75, 0.5, 0.1756], ["As", 0.125, 0.125, 0.1317], ["As", 0.375, 0.375, 0.1317], ["As", 0.125, 0.625, 0.1317], ["As", 0.375, 0.875, 0.1317], ["As", 0.625, 0.125, 0.1317], ["As", 0.875, 0.375, 0.1317], ["As", 0.625, 0.625, 0.1317], ["As", 0.875, 0.875, 0.1317], ["In", 0.007, 0.9943, 0.0875], ["In", 0.2474, 0.2511, 0.0871], ["In", 0.0161, 0.4874, 0.0881], ["In", 0.2542, 0.7455, 0.0877], ["In", 0.5099, 0.989, 0.0891], ["In", 0.7504, 0.2508, 0.0876], ["In", 0.5023, 0.4994, 0.0869], ["In", 0.7568, 0.7446, 0.0877], ["As", 0.138, 0.3752, 0.0362], ["As", 0.3787, 0.1163, 0.0492], ["As", 0.1331, 0.8624, 0.0395], ["As", 0.3841, 0.63, 0.0397], ["As", 0.6278, 0.3785, 0.042], ["As", 0.8894, 0.1324, 0.0444], ["As", 0.6259, 0.8583, 0.042], ["As", 0.9016, 0.6264, 0.0474], ["In", 0.9773, 0.2817, 0.9943], ["In", 0.2962, 0.9687, 0.0038], ["In", 0.0378, 0.7044, 0.9946], ["In", 0.2613, 0.5179, 0.9926], ["In", 0.5085, 0.2277, 0.0064], ["In", 0.7374, 0.0154, 0.0105], ["In", 0.4938, 0.7558, 0.9896], ["In", 0.7861, 0.4945, 0.007], ["O", 0.8966, 0.2415, 0.6608], ["Nd", 0.2777, 0.6564, 0.637], ["Dy", 0.8035, 0.3344, 0.7576], ["O", 0.5563, 0.9939, 0.8102], ["Nd", 0.6438, 0.0422, 0.7537], ["Dy", 0.2092, 0.8585, 0.7226], ["Dy", 0.551, 0.3047, 0.7137], ["O", 0.4742, 0.3052, 0.8327], ["O", 0.6997, 0.9796, 0.5428], ["O", 0.8567, 0.9402, 0.4702], ["Dy", 0.406, 0.4736, 0.8045], ["O", 0.825, 0.0059, 0.7264], ["O", 0.2668, 0.165, 0.7968], ["O", 0.6046, 0.1386, 0.467], ["Nd", 0.398, 0.345, 0.8994], ["Nd", 0.2858, 0.4204, 0.7099], ["O", 0.8986, 0.4875, 0.7081], ["O", 0.6778, 0.4404, 0.728], ["O", 0.4535, 0.4482, 0.7421], ["O", 0.3083, 0.0345, 0.8641], ["Dy", 0.8955, 0.5884, 0.5853], ["O", 0.8144, 0.956, 0.9615], ["Dy", 0.8229, 0.0932, 0.5201], ["O", 0.0984, 0.7216, 0.7468], ["Nd", 0.7779, 0.7783, 0.9378], ["Nd", 0.7938, 0.8274, 0.6696], ["Nd", 0.907, 0.5309, 0.8464], ["Dy", 0.7003, 0.0093, 0.8509], ["O", 0.1852, 0.267, 0.729], ["O", 0.3179, 0.2704, 0.5833], ["O", 0.1268, 0.2546, 0.6388], ["O", 0.0526, 0.0074, 0.8979], ["O", 0.4816, 0.1643, 0.7554], ["O", 0.1984, 0.0254, 0.9612], ["Nd", 0.6528, 0.7039, 0.8429], ["O", 0.6417, 0.858, 0.6298], ["Nd", 0.7138, 0.3513, 0.5734], ["O", 0.3011, 0.7446, 0.5028], ["O", 0.5623, 0.8882, 0.7285], ["O", 0.1455, 0.0328, 0.5989], ["O", 0.7636, 0.1997, 0.8], ["O", 0.7688, 0.7249, 0.4873], ["Dy", 0.0177, 0.6457, 0.6937], ["O", 0.5926, 0.6742, 0.7726], ["Dy", 0.9205, 0.0936, 0.7755], ["O", 0.8348, 0.6859, 0.8095], ["O", 0.625, 0.0643, 0.6635], ["O", 0.9894, 0.7414, 0.5602], ["Nd", 0.002, 0.9939, 0.9649], ["O", 0.3887, 0.264, 0.6812], ["O", 0.9305, 0.7056, 0.6411], ["Nd", 0.621, 0.0579, 0.5962], ["O", 0.6703, 0.6339, 0.6711], ["O", 0.3283, 0.0481, 0.5261], ["Nd", 0.1388, 0.4596, 0.9048], ["O", 0.0438, 0.4969, 0.5547], ["O", 0.5352, 0.5444, 0.8628], ["Nd", 0.4064, 0.2157, 0.5254], ["Nd", 0.4395, 0.5856, 0.5341], ["Nd", 0.1291, 0.0914, 0.5285], ["O", 0.1382, 0.5162, 0.6707], ["O", 0.9861, 0.3724, 0.875], ["O", 0.4879, 0.7416, 0.5613], ["O", 0.6196, 0.3469, 0.9051], ["O", 0.3016, 0.9515, 0.7713], ["Nd", 0.9645, 0.3535, 0.5098], ["Nd", 0.439, 0.9142, 0.8999], ["O", 0.6388, 0.1306, 0.9859], ["O", 0.7543, 0.6922, 0.5768], ["Dy", 0.3132, 0.1341, 0.7355], ["O", 0.56, 0.5431, 0.4844], ["O", 0.6992, 0.859, 0.8837], ["Dy", 0.1707, 0.0058, 0.8123], ["O", 0.5496, 0.2413, 0.5715], ["Nd", 0.2805, 0.1247, 0.6326], ["Nd", 0.3754, 0.6446, 0.8809], ["Nd", 0.4585, 0.3776, 0.6201], ["O", 0.08, 0.6154, 0.8685], ["Nd", 0.162, 0.3813, 0.5901], ["Dy", 0.4303, 0.1272, 0.8228], ["Nd", 0.8192, 0.8328, 0.54], ["O", 0.4827, 0.7921, 0.8522], ["O", 0.3321, 0.4875, 0.9389], ["O", 0.4494, 0.732, 0.6481], ["Dy", 0.5985, 0.6919, 0.6094], ["O", 0.1182, 0.629, 0.4665], ["O", 0.5402, 0.0878, 0.8814], ["Nd", 0.4448, 0.8198, 0.7829], ["O", 0.0381, 0.1422, 0.8236], ["Dy", 0.2013, 0.1069, 0.9083], ["Nd", 0.9701, 0.1397, 0.6084], ["Nd", 0.5015, 0.6258, 0.708], ["Nd", 0.1446, 0.6557, 0.5363], ["O", 0.7862, 0.269, 0.4995], ["Nd", 0.946, 0.8271, 0.7796], ["O", 0.4281, 0.0032, 0.6076], ["O", 0.8671, 0.3883, 0.9713], ["O", 0.9108, 0.4558, 0.4598], ["O", 0.8224, 0.9669, 0.8075], ["O", 0.0628, 0.9783, 0.7612], ["Nd", 0.762, 0.6034, 0.7544], ["O", 0.7616, 0.1585, 0.8835], ["O", 0.2188, 0.2796, 0.9006], ["Nd", 0.6657, 0.3166, 0.8416], ["O", 0.55, 0.5105, 0.5825], ["O", 0.0242, 0.484, 0.7974], ["O", 0.0496, 0.2478, 0.5589], ["O", 0.9516, 0.0049, 0.5517], ["O", 0.8722, 0.7361, 0.7236], ["Nd", 0.6254, 0.5314, 0.9259], ["O", 0.7917, 0.177, 0.578], ["O", 0.525, 0.7043, 0.9336], ["O", 0.3905, 0.3709, 0.4708], ["Dy", 0.7886, 0.1137, 0.6796], ["O", 0.8188, 0.4761, 0.5359], ["O", 0.6161, 0.3543, 0.6531], ["Nd", 0.7493, 0.5437, 0.4811], ["O", 0.279, 0.5436, 0.5761], ["O", 0.7216, 0.6203, 0.973], ["O", 0.2942, 0.0067, 0.6886], ["O", 0.1013, 0.8329, 0.8254], ["O", 0.2469, 0.4552, 0.7759], ["O", 0.1295, 0.5929, 0.9637], ["O", 0.892, 0.9766, 0.6414], ["O", 0.9768, 0.7941, 0.9471], ["O", 0.7069, 0.2163, 0.7233], ["Nd", 0.1618, 0.6191, 0.8009], ["O", 0.8302, 0.4478, 0.6151], ["Nd", 0.1218, 0.31, 0.7938], ["Dy", 0.6246, 0.1787, 0.9262], ["O", 0.281, 0.8002, 0.899], ["Nd", 0.9476, 0.1907, 0.8823], ["O", 0.2185, 0.7823, 0.5854], ["O", 0.7645, 0.4472, 0.8071], ["O", 0.4167, 0.8976, 0.9703], ["O", 0.4589, 0.2376, 0.9499], ["O", 0.0098, 0.1807, 0.9473], ["Nd", 0.3628, 0.883, 0.5576], ["Dy", 0.749, 0.4695, 0.6693], ["O", 0.989, 0.1383, 0.4842], ["O", 0.1426, 0.7778, 0.6679], ["O", 0.351, 0.648, 0.8097], ["O", 0.2164, 0.242, 0.4987], ["Nd", 0.0271, 0.3372, 0.6905], ["O", 0.7593, 0.6201, 0.891], ["O", 0.9631, 0.2588, 0.7512], ["Nd", 0.101, 0.8013, 0.8899], ["Nd", 0.4815, 0.9132, 0.6697], ["Nd", 0.0526, 0.857, 0.6129], ["O", 0.2879, 0.4749, 0.859], ["O", 0.3924, 0.5146, 0.6634], ["O", 0.3563, 0.7535, 0.7237]]}, "structure_after_r2scan": {"lattice_angstrom": [[12.219, 0.0, 0.0], [0.0, 12.219, 0.0], [0.0, 0.0, 34.787]], "sites_fractional": [["In", 0.9788, 0.0028, 0.439], ["In", 0.2439, 0.2929, 0.4536], ["In", 0.9905, 0.5435, 0.435], ["In", 0.2335, 0.7186, 0.4481], ["In", 0.5029, 0.0403, 0.4309], ["In", 0.7128, 0.2209, 0.449], ["In", 0.4804, 0.4634, 0.4399], ["In", 0.7763, 0.8039, 0.4378], ["As", 0.1125, 0.384, 0.401], ["As", 0.3459, 0.1459, 0.3985], ["As", 0.129, 0.8749, 0.4033], ["As", 0.37, 0.616, 0.3996], ["As", 0.6303, 0.3669, 0.3984], ["As", 0.8567, 0.13, 0.3963], ["As", 0.6136, 0.8835, 0.397], ["As", 0.865, 0.6547, 0.39], ["In", 0.9961, 0.2484, 0.3539], ["In", 0.2471, 0.9985, 0.3537], ["In", 0.0113, 0.7612, 0.3511], ["In", 0.246, 0.4965, 0.3531], ["In", 0.4968, 0.2491, 0.353], ["In", 0.7475, 0.9999, 0.3506], ["In", 0.4938, 0.7439, 0.3532], ["In", 0.7499, 0.5011, 0.3527], ["As", 0.125, 0.125, 0.3073], ["As", 0.375, 0.375, 0.3073], ["As", 0.125, 0.625, 0.3073], ["As", 0.375, 0.875, 0.3073], ["As", 0.625, 0.125, 0.3073], ["As", 0.875, 0.375, 0.3073], ["As", 0.625, 0.625, 0.3073], ["As", 0.875, 0.875, 0.3073], ["In", 0.0, 0.0, 0.2634], ["In", 0.25, 0.25, 0.2634], ["In", 0.0, 0.5, 0.2634], ["In", 0.25, 0.75, 0.2634], ["In", 0.5, 0.0, 0.2634], ["In", 0.75, 0.25, 0.2634], ["In", 0.5, 0.5, 0.2634], ["In", 0.75, 0.75, 0.2634], ["As", 0.125, 0.375, 0.2195], ["As", 0.375, 0.125, 0.2195], ["As", 0.125, 0.875, 0.2195], ["As", 0.375, 0.625, 0.2195], ["As", 0.625, 0.375, 0.2195], ["As", 0.875, 0.125, 0.2195], ["As", 0.625, 0.875, 0.2195], ["As", 0.875, 0.625, 0.2195], ["In", 0.0, 0.25, 0.1756], ["In", 0.25, 0.0, 0.1756], ["In", 0.0, 0.75, 0.1756], ["In", 0.25, 0.5, 0.1756], ["In", 0.5, 0.25, 0.1756], ["In", 0.75, 0.0, 0.1756], ["In", 0.5, 0.75, 0.1756], ["In", 0.75, 0.5, 0.1756], ["As", 0.125, 0.125, 0.1317], ["As", 0.375, 0.375, 0.1317], ["As", 0.125, 0.625, 0.1317], ["As", 0.375, 0.875, 0.1317], ["As", 0.625, 0.125, 0.1317], ["As", 0.875, 0.375, 0.1317], ["As", 0.625, 0.625, 0.1317], ["As", 0.875, 0.875, 0.1317], ["In", 0.0081, 0.9932, 0.0854], ["In", 0.2452, 0.2513, 0.0849], ["In", 0.0129, 0.4904, 0.0855], ["In", 0.2551, 0.7434, 0.0854], ["In", 0.5069, 0.9912, 0.0876], ["In", 0.7499, 0.2504, 0.0863], ["In", 0.5015, 0.4986, 0.0853], ["In", 0.7527, 0.7492, 0.0862], ["As", 0.1295, 0.371, 0.0337], ["As", 0.3747, 0.1132, 0.0463], ["As", 0.1334, 0.859, 0.0365], ["As", 0.3843, 0.6268, 0.0367], ["As", 0.624, 0.3751, 0.0404], ["As", 0.885, 0.1285, 0.0432], ["As", 0.6179, 0.8576, 0.0404], ["As", 0.8998, 0.6341, 0.0452], ["In", 0.9596, 0.2788, 0.9909], ["In", 0.2991, 0.9623, 0.9988], ["In", 0.0383, 0.7003, 0.9894], ["In", 0.2595, 0.5109, 0.9892], ["In", 0.5076, 0.2204, 0.0023], ["In", 0.7369, 0.0086, 0.0075], ["In", 0.4981, 0.7468, 0.9835], ["In", 0.7734, 0.5067, 0.0062], ["O", 0.9064, 0.2146, 0.6589], ["Nd", 0.2722, 0.6413, 0.6363], ["Dy", 0.8, 0.3213, 0.7534], ["O", 0.5572, 0.9888, 0.8053], ["Nd", 0.6357, 0.0374, 0.7476], ["Dy", 0.2085, 0.8438, 0.7205], ["Dy", 0.5486, 0.2981, 0.7093], ["O", 0.4741, 0.2958, 0.8305], ["O", 0.7187, 0.9594, 0.5415], ["O", 0.8633, 0.9161, 0.4711], ["Dy", 0.4053, 0.4664, 0.8003], ["O", 0.8137, 0.9925, 0.7224], ["O", 0.2638, 0.1553, 0.7911], ["O", 0.5721, 0.141, 0.47], ["Nd", 0.4008, 0.3399, 0.8958], ["Nd", 0.2852, 0.411, 0.7068], ["O", 0.8945, 0.4754, 0.7093], ["O", 0.6734, 0.4314, 0.7263], ["O", 0.4523, 0.4426, 0.7381], ["O", 0.3126, 0.026, 0.8601], ["Dy", 0.8962, 0.5635, 0.5863], ["O", 0.8143, 0.9422, 0.9604], ["Dy", 0.8457, 0.0732, 0.5272], ["O", 0.0966, 0.7104, 0.7461], ["Nd", 0.7847, 0.7707, 0.9317], ["Nd", 0.7937, 0.8167, 0.67], ["Nd", 0.9101, 0.5186, 0.8438], ["Dy", 0.7011, 0.0036, 0.8456], ["O", 0.1788, 0.2602, 0.7219], ["O", 0.3342, 0.2578, 0.5827], ["O", 0.1322, 0.2485, 0.6314], ["O", 0.0561, 0.0073, 0.8943], ["O", 0.4789, 0.1595, 0.7506], ["O", 0.1937, 0.0243, 0.9595], ["Nd", 0.6547, 0.6959, 0.8402], ["O", 0.65, 0.8468, 0.6244], ["Nd", 0.7272, 0.3102, 0.589], ["O", 0.2922, 0.7248, 0.504], ["O", 0.5554, 0.8789, 0.7261], ["O", 0.1601, 0.0176, 0.597], ["O", 0.7496, 0.1843, 0.7944], ["O", 0.7684, 0.7119, 0.4854], ["Dy", 0.0146, 0.6348, 0.6936], ["O", 0.592, 0.6643, 0.771], ["Dy", 0.9169, 0.0804, 0.7701], ["O", 0.834, 0.6733, 0.8083], ["O", 0.6184, 0.0449, 0.6609], ["O", 0.9859, 0.7177, 0.5616], ["Nd", 0.0008, 0.9906, 0.9571], ["O", 0.3862, 0.2551, 0.6783], ["O", 0.9197, 0.6932, 0.6407], ["Nd", 0.622, 0.026, 0.5936], ["O", 0.6638, 0.6338, 0.6688], ["O", 0.3276, 0.0375, 0.5226], ["Nd", 0.1469, 0.4523, 0.8994], ["O", 0.0366, 0.4777, 0.552], ["O", 0.5413, 0.542, 0.8602], ["Nd", 0.4215, 0.2015, 0.5254], ["Nd", 0.4245, 0.5885, 0.5344], ["Nd", 0.1351, 0.0786, 0.5295], ["O", 0.1384, 0.5068, 0.6743], ["O", 0.9853, 0.368, 0.8766], ["O", 0.482, 0.7448, 0.5596], ["O", 0.6135, 0.3411, 0.9022], ["O", 0.2984, 0.9378, 0.7686], ["Nd", 0.9439, 0.3441, 0.5114], ["Nd", 0.4398, 0.9053, 0.8937], ["O", 0.6409, 0.127, 0.9828], ["O", 0.7501, 0.6541, 0.5651], ["Dy", 0.3118, 0.1287, 0.73], ["O", 0.5469, 0.5372, 0.487], ["O", 0.7027, 0.8514, 0.8795], ["Dy", 0.1662, 0.997, 0.8078], ["O", 0.561, 0.2223, 0.5707], ["Nd", 0.2918, 0.1176, 0.6299], ["Nd", 0.3794, 0.6393, 0.8756], ["Nd", 0.457, 0.3768, 0.6164], ["O", 0.0834, 0.6075, 0.8641], ["Nd", 0.1667, 0.3478, 0.5761], ["Dy", 0.4284, 0.1193, 0.8175], ["Nd", 0.8297, 0.8112, 0.5367], ["O", 0.4854, 0.7856, 0.8471], ["O", 0.3286, 0.4789, 0.9358], ["O", 0.4446, 0.7233, 0.6449], ["Dy", 0.5929, 0.6851, 0.6061], ["O", 0.1064, 0.6204, 0.4689], ["O", 0.5428, 0.0738, 0.8789], ["Nd", 0.4463, 0.8114, 0.7789], ["O", 0.0347, 0.1385, 0.8188], ["Dy", 0.2094, 0.0989, 0.9045], ["Nd", 0.9878, 0.1156, 0.6114], ["Nd", 0.4974, 0.6173, 0.705], ["Nd", 0.1389, 0.636, 0.5377], ["O", 0.7922, 0.2327, 0.5001], ["Nd", 0.9435, 0.8141, 0.7785], ["O", 0.4281, 0.9897, 0.6048], ["O", 0.8508, 0.3928, 0.973], ["O", 0.8752, 0.4712, 0.4691], ["O", 0.8302, 0.9553, 0.8052], ["O", 0.0568, 0.967, 0.7579], ["Nd", 0.7602, 0.5918, 0.7551], ["O", 0.7619, 0.1587, 0.8777], ["O", 0.2228, 0.2711, 0.8971], ["Nd", 0.6649, 0.305, 0.8382], ["O", 0.5345, 0.5148, 0.5808], ["O", 0.0275, 0.4682, 0.7966], ["O", 0.0226, 0.2187, 0.5561], ["O", 0.9696, 0.9701, 0.555], ["O", 0.8671, 0.7226, 0.7238], ["Nd", 0.6297, 0.5268, 0.9198], ["O", 0.7954, 0.1375, 0.5879], ["O", 0.5165, 0.6908, 0.9278], ["O", 0.3918, 0.3529, 0.4732], ["Dy", 0.7848, 0.0979, 0.6741], ["O", 0.811, 0.4292, 0.5468], ["O", 0.6216, 0.3521, 0.648], ["Nd", 0.7268, 0.5444, 0.5036], ["O", 0.2702, 0.5246, 0.5739], ["O", 0.707, 0.6294, 0.9706], ["O", 0.3032, 0.9968, 0.685], ["O", 0.094, 0.8272, 0.8226], ["O", 0.2471, 0.4425, 0.7728], ["O", 0.1262, 0.5824, 0.9605], ["O", 0.9053, 0.9536, 0.6423], ["O", 0.9801, 0.7881, 0.941], ["O", 0.7044, 0.2066, 0.7165], ["Nd", 0.161, 0.6035, 0.7978], ["O", 0.8509, 0.4316, 0.6239], ["Nd", 0.1158, 0.2962, 0.7852], ["Dy", 0.6241, 0.1718, 0.9222], ["O", 0.2816, 0.7925, 0.8946], ["Nd", 0.9492, 0.1869, 0.8777], ["O", 0.213, 0.7605, 0.5847], ["O", 0.7692, 0.4317, 0.8056], ["O", 0.4199, 0.8914, 0.965], ["O", 0.4569, 0.226, 0.946], ["O", 0.9872, 0.1757, 0.9445], ["Nd", 0.3473, 0.8741, 0.5596], ["Dy", 0.7466, 0.4748, 0.6701], ["O", 0.0061, 0.1067, 0.4835], ["O", 0.1399, 0.7602, 0.6663], ["O", 0.3494, 0.6386, 0.8066], ["O", 0.2102, 0.2566, 0.5105], ["Nd", 0.0224, 0.3315, 0.6847], ["O", 0.7654, 0.6116, 0.8882], ["O", 0.9605, 0.249, 0.7461], ["Nd", 0.1038, 0.7897, 0.885], ["Nd", 0.4772, 0.9011, 0.6674], ["Nd", 0.0464, 0.838, 0.611], ["O", 0.2948, 0.4687, 0.8568], ["O", 0.3915, 0.5045, 0.6609], ["O", 0.3553, 0.7405, 0.7212]]}, "definitions": "The barrier for holes is the channel's valence edge less the insulator's, and that for electrons is the insulator's conduction edge less the channel's. By our own rule, the glass's valence edge passes over one filled level for every 20 anions, which in oxides usually puts it 0.2 to 0.7 eV under the highest, and with nitrogen can put it further. Its conduction edge passes over up to as many empty levels that are spread over fewer than ten atoms.", "run_times": ["r²SCAN and HSE06 on the channel's crystal in our DFT code (8 atoms): 52 s on 16 vCPUs (AMD EPYC).", "melt, quench and vibrations of the glass with PET-MAD, 6 runs (100 atoms): 1,893 to 3,154 s each on 4 vCPUs (AMD EPYC).", "r²SCAN relaxation of the glass in our DFT code, 6 runs (100 atoms): 210 to 644 s each on 16 vCPUs (Intel Xeon).", "levels of the glass in our DFT code, once with HSE06 and twice with dielectric-dependent PBE0, 6 runs (100 atoms): 318 to 732 s each on 16 vCPUs (Intel Xeon).", "melt and quench of the insulator on the channel with PET-MAD, 10 runs (240 atoms): 828 to 2,774 s each on 16 vCPUs (AMD EPYC, Intel Xeon).", "r²SCAN relaxation of the stack in our DFT code, 10 runs (240 atoms): 406 to 1,346 s each on 16 vCPUs (AMD EPYC, Intel Xeon)."]}